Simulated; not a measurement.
{"formula": "Y4Cu3Al", "space_group": "Pmm2", "property": "plasma frequency and Fermi velocity", "method": {"name": "r²SCAN", "program": "The DFT code and BoltzTraP2 26.3.1", "known_error": "In our tests on 28 metals, its plasma frequencies missed the measured ones by 13% in the median and were mostly too high, most of all in the magnets Fe and FeSn, at 1.7 and 2.6 times the measured."}, "notes": ["BoltzTraP2 interpolated the bands from 1773 irreducible k-points. The sums over the Fermi surface are at 300 K, without spin–orbit coupling. The plasma frequency is Drude's, unscreened. All electrons are taken to have one mean free path λ, which isn't calculated. Correlations that make electrons heavier are left out.", "These are the figures of the magnetic order that is given, and can change much with that order."], "structure": {"cell": {"a": 3.803, "b": 4.422, "c": 10.692}, "sites": [["Y", "1a", 0, 0, 0], ["Y", "1b", 0, 0.5, 0.3092], ["Y", "1c", 0.5, 0, 0.5137], ["Y", "1d", 0.5, 0.5, 0.7847], ["Cu", "1a", 0, 0, 0.7155], ["Cu", "1b", 0, 0.5, 0.5851], ["Cu", "1c", 0.5, 0, 0.2198], ["Al", "1d", 0.5, 0.5, 0.0855]], "relaxed_in": "r²SCAN", "starting_structure": "a calculated one from the Alexandria database"}, "values": {"plasma_frequency_eV": 2.73, "rms_fermi_velocity_1e5_m_per_s": 2.89, "resistivity_times_mean_free_path_1e-16_ohm_m2": 20.8, "lowest_plasma_frequency_eV": 1.71, "highest_plasma_frequency_eV": 3.63, "resistivity_times_mean_free_path_along_best_axis_1e-16_ohm_m2": 12.7, "resistivity_times_mean_free_path_along_worst_axis_1e-16_ohm_m2": 46.8, "spin_polarisation_of_current_percent": -15}, "ground_state": {"method": "r²SCAN", "program": "dft", "energy_above_hull_meV_per_atom": 42, "magnetic_order": "ferrimagnetic", "kind_of_order_is_decided_in_this_method": false}, "notes_on_the_results": {"notes": ["The plasma frequency is 3.63 eV along a, 2.51 along b and 1.71 along c, with a root mean square of 2.73.", "The resistivity times λ is 12.7 × 10⁻¹⁶ Ω m² along a, 22.7 along b and 46.8 along c, with a harmonic mean of 20.8.", "The mean plasma frequency is 1.78 eV for the majority spin and 2.07 eV for the minority spin, which add in squares. In these sums the two spins have 0.41 and 0.36 states per eV and atom, with root-mean-square velocities of 2.60 and 3.19 × 10⁵ m/s. With one relaxation time, the current's spin polarisation is 15%, in favour of the minority spin.", "The remaining notes are on the crystal's structure and ground state.", "The magnetic order is undecided, since the lowest states are too close to rank with confidence. Each spin is spread over several atoms or lies between them. The spin density's absolute value adds up to 1.38 μB per formula unit, and the moments within atomic spheres, without their signs, to 0.38. The state that counts as parallel spins has a net moment of 1.01 μB per formula unit, though part of that state's own spin density is opposed, so that its absolute value adds up to 1.33. DFT often gives a metal weak moments that the real one lacks, so this one's may not be real."]}, "run_times": {"this_property": ["r²SCAN single point with band energies, 2 runs (16 atoms, 264 k-points, spin-polarised): 6.4 min (bands at 115 k-points) and 17 min (bands at 51 k-points) on 4 vCPUs (Intel Xeon).", "r²SCAN single point with band energies, 12 runs (16 atoms, 264 k-points, spin-polarised): from 2.4 min (bands at 354 k-points) to 9.1 min (bands at 320 k-points) on 16 vCPUs (Intel Xeon), summing to 48 min.", "BoltzTraP2, band interpolation and Boltzmann transport, 5 runs (16 atoms, 27 bands): from 5 s (51 irreducible k-points) to 25 s (1,773 irreducible k-points) on 4 vCPUs (AMD EPYC), summing to 55 s.", "Together these used 14 vCPU-hours."]}}